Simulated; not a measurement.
{"formula": "Sc3Ga5", "space_group": "Pnma", "property": "Bader charges", "method": {"name": "r²SCAN, with Bader's analysis of the density", "program": "our DFT code", "known_error": "In our tests on over 100 crystals, our DFT code's and VASP's mean charges of an element differed by 0.01 e in the median, and by about 0.3 e at most, in perchlorates, where our DFT code's match a calculation with all the electrons."}, "notes": ["Sites are numbered by element in the order of the structure's list, and are given only where an element's atoms differ by 0.05 e or more.", "A Bader charge is not an oxidation state: in a salt it's usually smaller, and in an alloy it also counts how the atoms share the space.", "Our own script averages the atoms' charges, and gives any maximum of the density on a bond between two like atoms of a non-metal or metalloid to those atoms.", "Electrons between the atoms, as in an electride, count as an atom's unless the density has a maximum there."], "values": {"mean_charges_e": {"Sc": 1.46, "Ga": -0.88}, "charges_of_unlike_sites_e": {"Ga1": -0.99, "Ga2": -0.75, "Ga3": -0.89, "Ga4": -0.88}, "mean_basin_volumes_Å3": {"Sc": 12.0, "Ga": 21.7}}, "structure": {"cell": {"a": 10.941, "b": 9.209, "c": 5.727}, "sites": [["Sc", "4c", 0.0688, 0.25, 0.1506], ["Sc", "8d", 0.1466, 0.506, 0.6084], ["Ga", "4c", 0.0059, 0.25, 0.6186], ["Ga", "4c", 0.2508, 0.25, 0.8383], ["Ga", "4c", 0.2952, 0.25, 0.3801], ["Ga", "8d", 0.0937, 0.5501, 0.1241]], "relaxed_in": "r²SCAN", "starting_structure": "a calculated one from the Materials Project"}, "ground_state": {"method": "r²SCAN", "program": "our DFT code", "energy_above_hull_meV_per_atom": 0, "magnetic_order": "none"}, "run_times": {"this_property": ["Our DFT code, r²SCAN single point with Bader charges (32 atoms, 168 k-points): 67 s on 16 vCPUs (AMD EPYC)."]}}